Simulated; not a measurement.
{"formula": "Cs2CdSnBr6", "space_group": "Fm-3m", "property": "band gap", "method": {"name": "HSE06, without phonons or spin–orbit coupling, but for the values that name the coupling", "program": "dft", "known_error": "In our tests on 31 oxides and halides of Zn, Cd, Ga, In, Ge, Sn or Sb, HSE06's gap was nearly always narrower than the measured one, by 0.55 eV on average."}, "notes": ["HSE06's band edges were sought on its k-mesh, at points where the ground state's bands lie at or near their edges, and where its own levels pointed to a narrower gap. So a place that symmetry doesn't fix is usually taken from those bands, and is only rough.", "The change that spin–orbit coupling makes to the gap is from HSE06 made self-consistent with it.", "Coordinates of k are in the reciprocal axes of the conventional cell."], "values": {"band_gap_eV": 1.83, "gap_type": "indirect", "valence_top_at": "X", "conduction_bottom_at": "L", "least_direct_gap_eV": 2.71, "least_direct_gap_at": "near k = (0.57, 0.51, 0.42)", "band_gap_with_spin_orbit_eV": 1.8, "least_direct_gap_with_spin_orbit_eV": 2.67}, "structure": {"cell": {"a": 11.272}, "sites": [["Cs", "8c", 0.25, 0.25, 0.25], ["Cd", "4a", 0, 0, 0], ["Sn", "4b", 0.5, 0.5, 0.5], ["Br", "24e", 0.2437, 0, 0]], "relaxed_in": "r²SCAN+rVV10", "starting_structure": "a calculated one from the Open Quantum Materials Database"}, "ground_state": {"method": "r²SCAN+rVV10", "program": "dft", "energy_above_hull_meV_per_atom": 11, "band_gap_eV": 1.44, "band_gap_with_spin_orbit_eV": 1.42, "magnetic_order": "none"}, "run_times": {"this_property": ["HSE06 single point with band energies, 2 runs (10 atoms): 12 s (16 k-points, bands at 2 k-points) and 33 s (4×4×4 k-mesh, bands at 1 k-point) on 16 vCPUs (Intel Xeon).", "HSE06+SOC single point with band energies (10 atoms, 16 k-points, bands at 2 k-points): 2.4 min on 16 vCPUs (Intel Xeon).", "Together these used 50 vCPU-minutes."]}}